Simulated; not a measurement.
{"material": "amorphous SiO₂/largely crystalline HfO₂ with an oxide layer of 75% Dy and 25% Al", "family": "dipole layers between amorphous silica and largely crystalline hafnia", "design": {"dopant": "Dy", "codopant": "Al", "share": 25}, "added_cations_1e14_per_cm2": {"Al": 1.81, "Dy": 5.44}, "method": "Learned potentials made this structure. NEP89 quenched the two films, and PET-MAD relaxed them, and then, with every mass set to 25 u, melted the middle of the stack at 5000 K, held it at 3200 K for 4.5 ps, cooled it to 1400 K in 9 ps and then to 100 K, and relaxed it. r²SCAN in our DFT code at 500 eV (PAW, Γ point, dipole correction) then relaxed it for up to 12 steps, towards 0.12 eV/Å. Atoms tagged 0 stayed where the potentials put them, and those tagged 2 moved as one body. The undoped stacks' and crystalline oxides' values were calculated beforehand in our DFT code, with the same PAW files. A threshold shift is the vacuum step of a blank, which is the same stack with a layer of HfO₂, less this stack's. The learned potential is poor for open 4f shells, so it melted Y in place of Dy, and only the DFT relaxation tells the two apart. There Dy is trivalent, with its 4f electrons held in the core, so their levels are left out of the gap.", "check_against_measurements": {"summary": "This method missed its check against measured shifts twice. At first, against the stack with no layer, only three of La, Al, Y, Mg and Sc had the right sign, where four were asked. The blank was brought in after that, and Ti, Ta, Sr and three lanthanides were tried, the last with Y standing in for them in the melt. Differences between layers were then 0.32 V off (root mean square), where 0.25 was allowed and predicting no change gives 0.44. Against the blank, ten of the 11 shifts were too negative, and two of the three measured as positive weren't reproduced. The most negative shift was about twice the largest reported for it, and for the four new elements with negative measured shifts, differences were no better than predicting none. So the check supports a large change's direction, and not its size. Most measured doses are unknown, and two values are inferred from abstracts. The other elements, and the gap, thickness and energy, are unchecked.", "properties": {"threshold shift": {"bar": "missed, with differences between layers 0.32 V off, where 0.25 was allowed and predicting no change gives 0.44, and two of three measured positive shifts not reproduced", "least_change_taken_as_resolved": "0.75 V"}}}, "limits": "There is no silicon channel, gate metal or fixed charge, and the layer was put at the interface by hand. The potentials have no explicit long-range electrostatics. PET-MAD's energies favour large dipoles more than r²SCAN's do, so it probably exaggerates differences between layers. The slab's free faces can set its gap. The melt's height is fixed by an assumed volume for each oxide, which the added thickness mostly repeats.", "caution": "Some of these results are doubtful; see the notes after them.", "zero_of_the_shifts": "The blank only adds HfO₂ to HfO₂, which should shift nothing, yet its vacuum step lies 0.26 ± 0.05 V from that of the stack with no layer, for an unknown cause. So the zero of these shifts is unsure by about that much, and those from the blank were mostly more negative than the measured ones.", "cells": 128, "threshold_shift_V": {"mean": -0.287, "standard_error": 0.082}, "added_thickness_angstrom": {"mean": 2.371, "standard_error": 0.023}, "slab_gap_r2SCAN_plus_HSE06_opening_eV": {"mean": 5.016, "standard_error": 0.042}, "energy_per_cation_from_crystalline_oxide_eV": {"mean": 0.004, "standard_error": 0.027}, "single_cells_shifts_V": [0.24, -0.13, -1.58, -0.32, 0.06, 0.8, 0.04, -1.96, -0.67, -1.16, -1.54, -0.19, -3.29, -0.69, -0.54, 0.19, -1.0, -0.36, 0.73, -0.18, -1.02, -0.45, -1.93, 0.11, 0.39, 1.94, -0.64, -0.15, -1.26, 0.02, 0.23, -1.21, -0.37, 0.31, -0.54, -1.26, -0.44, -0.05, -0.1, -1.57, -1.55, 0.1, -1.2, -1.06, -0.78, 0.26, 0.27, 0.54, -0.07, -0.16, 0.98, -1.27, 2.08, 0.34, -0.67, -0.36, -0.39, -0.48, -0.05, -1.27, -0.7, -2.68, 0.82, -0.21, -0.02, 0.96, 1.66, -0.04, -0.08, -0.23, -0.04, 0.65, 1.78, 0.22, -0.31, -1.06, -0.73, -0.99, 0.29, -0.42, -1.71, 0.55, -1.33, -0.01, -0.49, -0.13, -0.72, -0.34, 0.51, -0.52, -0.11, 1.06, -0.17, 0.14, 0.47, 0.83, -0.21, 0.86, -0.3, -1.37, 0.32, -0.51, 0.4, -1.75, 1.33, -0.78, -0.41, 0.87, -0.71, 0.87, 1.58, -2.65, -0.98, 0.43, 0.31, -0.64, -0.64, 0.54, -0.69, 0.15, -0.45, -0.75, -0.41, -1.2, -2.26, -0.23, -1.26, 1.19], "report": "Means over 128 cells, each ± its standard error. Learned potentials melted, quenched and relaxed them, and r²SCAN relaxed their middles further.\nThreshold shift from the blank: −0.29 ± 0.08 V. Single cells scatter by 0.92 V, with quartiles of −0.74, −0.23 and +0.26 V.\nThat is a dipole of −0.11 ± 0.03 D for each added cation, counted positive where the hafnia's side is positive.\nFrom the stack with no layer, the shift would be −0.02 ± 0.08 V. The check against measurements didn't settle which zero is better.\nFormal ionic charges on the same atoms, with no electronic screening, would give −0.15 ± 0.33 V from the blank.\nIn 4 of the cells, HSE06 at fixed atoms moves the shift by −0.00 ± 0.01 V. That isn't included.\nMeasured with Al alone, in other stacks: +40 mV for each 10¹⁴/cm² (Suarez-Segovia et al., IEEE Electron Device Letters), and +0.12 V for 0.56 nm of its oxide (Zheng et al., IEEE Transactions on Electron Devices, 2022).\nMeasured with Dy alone, in other stacks: about −0.25 V from a 1 nm cap, of which an unknown share reached the interface (Van Elshocht et al., Journal of Vacuum Science and Technology B 27, 209, 2009).\nAl: effective coordination number 4.1, with Al–O bonds of 1.79 Å. Of its oxygens, 35% also bind Si and 55% Hf. Its depths have a standard deviation of 1.9 Å.\nDy: effective coordination number 5.2, with Dy–O bonds of 2.26 Å. Of its oxygens, 45% also bind Si and 58% Hf. Its depths have a standard deviation of 1.8 Å.\nAgainst the stack with no layer, Si–O–Si bridges change by −2.5 ± 0.2 a cell, and oxygens on just one Si by +5.0 ± 0.4. Against the blank, whose HfO₂ itself opens about two bridges, they change by −0.4 ± 0.2 and +0.9 ± 0.4.\nThickness added to the stack with no layer: +2.37 ± 0.02 Å. The melt was held 2.51 Å taller, by an assumed 34.6 Å³ for each added cation with its oxygen, so this thickness mostly repeats an input.\nGap of the whole slab: 5.02 ± 0.04 eV, against 5.09 in the blank. It is r²SCAN's mean of 3.97 eV, plus the 1.05 eV that HSE06 adds in 4 of the cells.\nIn r²SCAN the highest filled state lies 95% on O, with 27% in the two unmelted outer layers. In r²SCAN the lowest empty state lies 46% on Hf, 46% on O, with 68% in the two unmelted outer layers. A state's shares are as our DFT code divides it among the atoms, and another division would give other shares.\nEnergy to take in a cation from Al₂O₃ (space group 167, relaxed in r²SCAN in VASP) and Dy₂O₃ (space group 206, relaxed in r²SCAN in VASP): +0.00 ± 0.03 eV. It includes what the fast quench leaves in the glass.\nThe learned potential is poor for open 4f shells, so it melted Y in place of Dy, and only the DFT relaxation tells the two apart. There Dy is trivalent, with its 4f electrons held in the core, so their levels are left out of the gap.\nr²SCAN's root mean square force on the melted atoms was 0.19 eV/Å before it relaxed them. The largest force left in a cell has a median of 0.11 eV/Å, and is at most 2.42.", "notes_on_the_results": {"known_limit": "Where our DFT code holds a lanthanide's 4f shell in the core, it uses pslibrary's PAW files with an added f projector. That projector was set by agreement with VASP, so a repeat in VASP isn't wholly independent. "}, "run_times": ["melt and quench of 2 cells with the learned potential PET-MAD, 64 runs (164 atoms): 2,226 to 5,604 s each on 4 vCPUs (AMD EPYC, Intel Xeon).", "r²SCAN relaxation in our DFT code, 128 runs (164 atoms): 126 to 999 s each on 16 vCPUs (AMD EPYC, Intel Xeon).", "HSE06 single point in our DFT code, 4 runs (164 atoms): 630 to 1,630 s each on 16 vCPUs (AMD EPYC, Intel Xeon)."]}